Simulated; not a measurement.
{"formula": "Ti2MoSn", "space_group": "P4/mmm", "property": "Bader charges", "method": {"name": "r²SCAN, with Bader's analysis of the density", "program": "our DFT code", "known_error": "In our tests on over 100 crystals, our DFT code's and VASP's mean charges of an element differed by 0.01 e in the median, and by about 0.3 e at most, in perchlorates, where our DFT code's match a calculation with all the electrons."}, "notes": ["A Bader charge is not an oxidation state: in a salt it's usually smaller, and in an alloy it also counts how the atoms share the space.", "Our own script averages the atoms' charges, and gives any maximum of the density on a bond between two like atoms of a non-metal or metalloid to those atoms.", "Electrons between the atoms, as in an electride, count as an atom's unless the density has a maximum there.", "The values leave out spin–orbit coupling."], "structure": {"cell": {"a": 4.403, "c": 3.52}, "sites": [["Ti", "2e", 0, 0.5, 0.5], ["Mo", "1a", 0, 0, 0], ["Sn", "1c", 0.5, 0.5, 0]], "relaxed_in": "r²SCAN", "starting_structure": "a calculated one from the Alexandria database"}, "values": {"mean_charges_e": {"Ti": 1.09, "Mo": -0.97, "Sn": -1.21}, "mean_basin_volumes_Å3": {"Ti": 11.2, "Mo": 22.1, "Sn": 23.7}}, "ground_state": {"method": "r²SCAN", "program": "our DFT code", "energy_above_hull_meV_per_atom": 60, "magnetic_order": "none"}, "notes_on_the_results": {"notes": ["The remaining notes are on the crystal's structure and ground state.", "The crystal lies 60 meV per atom above another structure of this formula, one built by analogy with a form of Ti₂NbSn, in space group Cmcm."]}, "run_times": {"this_property": ["Our DFT code, r²SCAN single point with Bader charges (4 atoms, 3,146 k-points): 31 s on 4 vCPUs (Intel Xeon)."]}}